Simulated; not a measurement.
{"series": "A metal's adatom takes a ligand from the terrace and desorbs (the metal and its face: Mo on Mo(110); the element that it takes: F; the atoms of that element that it already has: 5; its other ligands, which are O atoms: 0)", "what_changes": "the atoms of that element on the cell's terrace", "about": "These values are gathered from the members' own records, and the series may have further members that aren't given here. A pair of members is compared in the methods that have both. The methods disagree on it if two put it in opposite orders, each by more than any stated margin, and it's otherwise too close to tell if one is within that margin. Signs are counted likewise. A percentage is null where the mean size is within the margin. Agreement between methods doesn't show that they're right.", "quantities": [{"quantity": "the reaction energy of the ligand's uptake, to the lowest adsorbed product found, in eV"}, {"quantity": "the desorption energy of the lowest adsorbed product found, in eV"}, {"quantity": "the reaction energy, to the product in the gas, in eV", "methods_and_checks": ["Plane-wave PAW DFT on slabs in the DFT code, with no zero-point terms. A learned potential proposed the structures, r²SCAN+rVV10 converged them, and any other method is a single point on those. This sort of step hasn't been checked against measurements. In a related check of 14 measured bonds of H, O, Cl and I atoms to metals, r²SCAN+rVV10 overbound by a mean 12% (28% in the four with a halogen), where RPBE erred by 5%. RPBE has no dispersion term, so can put a state that dispersion binds, as it does a large adsorbed molecule, far too high. The methods' agreement is therefore also counted without it."], "agreement": {"margin": 0.03, "all methods but RPBE": {"on_each_pair's_order": {"agree": 3, "disagree": 0}}, "all methods": {"on_each_pair's_order": {"agree": 3, "disagree": 0}}, "rev-vdW-DF2 against r²SCAN+rVV10": {"on_each_pair's_order": {"agree": 3, "disagree": 0}, "mean_difference": -0.89, "mean_absolute_difference_as_percent_of_the_mean_size": 16.9}, "RPBE against r²SCAN+rVV10": {"on_each_pair's_order": {"agree": 3, "disagree": 0}, "mean_difference": -2.4, "mean_absolute_difference_as_percent_of_the_mean_size": 45.7}}}]}